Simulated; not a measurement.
{"formula": "LaPdAg2In4", "space_group": "R-3m", "property": "relaxed structure and formation energy", "method": {"name": "r²SCAN", "program": "dft", "known_error": "On alloys and other crystals with few anions or none in our tests, it missed measured formation enthalpies by 0.05 eV per atom and volumes by 1.5% on average. Its competing phases and elements may have used any of our builds. Put on one zero, their energies agreed within 0.13 meV per atom in nine of ten, but about one magnetic run in fifty ended in another state."}, "notes": ["A learned potential took the relaxation's first steps, and DFT finished it. No distortion of lower symmetry was looked for, except any that an order of spins or orbitals brings, so the crystal may be unstable against one.", "The hull is built from a list of measured and predicted phases of these elements, in the same method. Most of those were relaxed by a learned potential and then loosely by DFT, which in a few left the potential's cell as it was.", "In our tests the cohesive energies of 22 transition metals missed by 0.4 eV per atom on average, and a compound carries its elements' errors in proportion.", "The states at the Fermi level are averaged over about 0.1 eV.", "A label such as In1 counts that element's sites, in the structure's order.", "The formation energy is relative to double hcp La, fcc Pd (ferromagnetic in r²SCAN, unlike the real metal; the moments lower that metal by about 10 meV per Pd atom), fcc Ag and tetragonal In.", "Our list of phases has no other structure of this formula, so none was compared."], "structure": {"cell": {"a": 4.675, "c": 28.526}, "sites": [["La", "3a", 0, 0, 0], ["Pd", "3b", 0, 0, 0.5], ["Ag", "6c", 0, 0, 0.2413], ["In", "6c", 0, 0, 0.1321], ["In", "6c", 0, 0, 0.4002]], "relaxed_in": "r²SCAN", "before_relaxation": {"source": "a calculated one from the Alexandria database", "space_group": "R-3m", "cell": {"a": 4.732, "c": 28.338}, "sites": [["La", "3a", 0, 0, 0], ["Pd", "3b", 0, 0, 0.5], ["Ag", "6c", 0, 0, 0.2442], ["In", "6c", 0, 0, 0.1319], ["In", "6c", 0, 0, 0.3981]]}}, "values": {"formation_energy_eV_per_atom": -0.376, "energy_above_hull_meV_per_atom": 101, "cohesive_energy_eV_per_atom": 3.3, "band_gap_eV": 0.0, "states_at_fermi_level_per_eV_per_atom": 0.43, "unenhanced_sommerfeld_coefficient_mJ_per_K2_per_mol_of_atoms": 1.02, "density_g_per_cm3": 8.49, "volume_Å3_per_atom": 22.5, "magnetic_order": "none", "dimensions_of_bonding": 3, "is_polar": false, "nearest_neighbours_Å": {"Ag–In": 2.79, "Pd–In": 2.85, "La–In": 3.3}, "neighbours": {"La": "8 In (6 at 3.30 and 2 at 3.77 Å) and 6 Ag at 3.76 Å", "Pd": "8 In (2 at 2.85 and 6 at 2.87 Å) [cube]", "Ag": "7 In (3 at 2.79, 3 at 2.93 and 1 at 3.12 Å), 3 Pd at 3.44 Å and 3 La at 3.76 Å", "In1": "3 Pd at 2.87 Å, 4 Ag (3 at 2.93 and 1 at 3.12 Å), 6 In (3 at 3.28 and 3 at 3.34 Å) and 1 La at 3.77 Å", "In2": "3 Ag at 2.79 Å, 1 Pd at 2.85 Å, 3 In at 3.28 Å and 3 La at 3.30 Å"}, "lowest_mixture_of_other_formulas": [{"formula": "LaPdIn4", "space_group": "Cmcm", "share_of_atoms": 0.75, "formation_energy_eV_per_atom": -0.636, "structure_is_by_analogy": true}, {"formula": "Ag", "share_of_atoms": 0.25}], "energy_above_that_mixture_meV_per_atom": 101}, "notes_on_the_results": {"notes": ["No lower state came from starting with parallel or opposed spins."]}, "run_times": {"relaxation_and_ground_state": ["The learned potential PET-MAD, first guess at the structure, which DFT may not use (8 atoms): 11 s on 4 vCPUs (Intel Xeon).", "r²SCAN single point, 7 runs (8 atoms): from 8 s (242 k-points, light settings) to 18 s (242 k-points, spin-polarised, light settings) on 4 vCPUs (Intel Xeon), summing to 91 s.", "r²SCAN single point, 3 runs (16 atoms, spin-polarised, light settings): from 13 s to 17 s (both of those: 128 k-points) on 16 vCPUs, summing to 45 s.", "r²SCAN relaxation, 2 runs (8 atoms): 6 s (256 k-points, 5 steps) and 6 s (578 k-points, 4 steps) on 16 vCPUs (AMD EPYC).", "r²SCAN single point with band energies (8 atoms, 338 k-points, bands at 154 k-points): 7 s on 16 vCPUs (AMD EPYC).", "Together these used 24 vCPU-minutes."]}}